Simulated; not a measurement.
{"formula": "IrB2", "space_group": "Pmmn", "property": "shifts of the vibrations at Γ with pressure", "method": {"name": "harmonic modes at Γ, from force constants by perturbation theory in r²SCAN, in cells with 2% less and more volume, with the shape and atoms relaxed", "program": "The DFT code, with our own scripts for the modes and their slopes", "known_error": "In our only test on a metal, Sb, the slope was nearly twice the measured one, while in 14 insulators without moments, half of 62 measured slopes, all under 10 cm⁻¹ per GPa, were met within 0.4."}, "notes": ["A Grüneisen parameter is −d ln ν/d ln V, and a slope is that times the frequency over the bulk modulus, both at zero pressure and 0 K.", "In our tests, two codes' Grüneisen parameters differed by up to 0.15 for lines above 170 cm⁻¹, and mostly by up to 0.4 for those from 90 to 150, and none under 90 was compared. For a line near 90 cm⁻¹ that pressure softens fast, they were −5.9 and −4.4.", "In our tests on 20 non-magnetic metals in r²SCAN, 1.5 times the k-points along each axis changed the highest line's Grüneisen parameter by 3% or less in 18, and by 10 and 14% in the other two.", "The k-points can move a metal's low modes far: in our tests a denser mesh raised one by half in one metal, and made a large imaginary one real in another.", "Wavevectors q are in the reciprocal axes of the conventional cell.", "The values leave out spin–orbit coupling."], "caution": "Some of these results are doubtful; see the notes after them.", "values": {"highest_mode_slope_cm-1_per_GPa": 4.1, "highest_mode_gruneisen_parameter": 1.56, "least_gruneisen_parameter_of_modes_from_50_cm-1": 1.02, "modes": [{"frequency_cm-1": 60, "symmetry": "B2g", "allowed_in": "Raman", "gruneisen_parameter": 2.6, "slope_cm-1_per_GPa": 0.6, "kinetic_energy_and_motion": "Ir 97%"}, {"frequency_cm-1": 77, "symmetry": "B3g", "allowed_in": "Raman", "gruneisen_parameter": 6.5, "slope_cm-1_per_GPa": 1.8, "kinetic_energy_and_motion": "Ir 98%"}, {"frequency_cm-1": 207, "symmetry": "Ag", "allowed_in": "Raman", "gruneisen_parameter": 1.02, "slope_cm-1_per_GPa": 0.7, "kinetic_energy_and_motion": "Ir 98%"}, {"frequency_cm-1": 399, "symmetry": "B2u", "allowed_in": "infrared", "gruneisen_parameter": 1.79, "slope_cm-1_per_GPa": 2.5, "kinetic_energy_and_motion": "B 90%"}, {"frequency_cm-1": 420, "symmetry": "B3u", "allowed_in": "infrared", "gruneisen_parameter": 2.04, "slope_cm-1_per_GPa": 3.0, "kinetic_energy_and_motion": "B 90%"}, {"frequency_cm-1": 433, "symmetry": "B1g", "allowed_in": "Raman", "gruneisen_parameter": 3.52, "slope_cm-1_per_GPa": 5.4, "kinetic_energy_and_motion": "B 100%; stretches B–B"}, {"frequency_cm-1": 469, "symmetry": "Au", "allowed_in": "neither Raman nor infrared", "gruneisen_parameter": 1.42, "slope_cm-1_per_GPa": 2.4, "kinetic_energy_and_motion": "B 100%"}, {"frequency_cm-1": 508, "symmetry": "B3g", "allowed_in": "Raman", "gruneisen_parameter": 1.66, "slope_cm-1_per_GPa": 3.0, "kinetic_energy_and_motion": "B 98%"}, {"frequency_cm-1": 528, "symmetry": "B2g", "allowed_in": "Raman", "gruneisen_parameter": 2.36, "slope_cm-1_per_GPa": 4.4, "kinetic_energy_and_motion": "B 97%; stretches B–B"}, {"frequency_cm-1": 572, "symmetry": "B1u", "allowed_in": "infrared", "gruneisen_parameter": 1.4, "slope_cm-1_per_GPa": 2.8, "kinetic_energy_and_motion": "B 90%"}, {"frequency_cm-1": 616, "symmetry": "B3g", "allowed_in": "Raman", "gruneisen_parameter": 1.61, "slope_cm-1_per_GPa": 3.5, "kinetic_energy_and_motion": "B 99%; stretches B–B"}, {"frequency_cm-1": 624, "symmetry": "Ag", "allowed_in": "Raman", "gruneisen_parameter": 1.7, "slope_cm-1_per_GPa": 3.7, "kinetic_energy_and_motion": "B 98%; stretches B–B"}, {"frequency_cm-1": 642, "symmetry": "B2u", "allowed_in": "infrared", "gruneisen_parameter": 1.42, "slope_cm-1_per_GPa": 3.2, "kinetic_energy_and_motion": "B 100%"}, {"frequency_cm-1": 719, "symmetry": "B1u", "allowed_in": "infrared", "gruneisen_parameter": 1.79, "slope_cm-1_per_GPa": 4.5, "kinetic_energy_and_motion": "B 100%; stretches B–B"}, {"frequency_cm-1": 748, "symmetry": "Ag", "allowed_in": "Raman", "gruneisen_parameter": 1.56, "slope_cm-1_per_GPa": 4.1, "kinetic_energy_and_motion": "B 100%; stretches B–B"}], "bulk_modulus_GPa": 283, "percent_change_of_axes_for_1_percent_of_volume": {"a": 0.48, "b": 0.28, "c": 0.24}}, "structure": {"origin_choice": 2, "cell": {"a": 3.142, "b": 4.527, "c": 4.015}, "sites": [["Ir", "2a", 0.25, 0.25, 0.1653], ["B", "4e", 0.25, 0.0505, 0.651]], "relaxed_in": "r²SCAN", "starting_structure": "a calculated one from the Alexandria database"}, "ground_state": {"method": "r²SCAN", "program": "dft", "energy_above_hull_meV_per_atom": 59, "magnetic_order": "none"}, "notes_on_the_results": {"notes": ["In frozen waves, with the same functional and other k-points, the mode nearest to the one at 77 cm⁻¹ lies at 62, so that frequency is doubtful.", "If it's really a metal, free electrons largely hide the infrared lines.", "Its harmonic spectrum, by frozen waves, has a mode of 54i cm⁻¹ at q = (1/2, 1/2, 0), so the crystal may distort at 0 K, and all of this is for the undistorted structure."]}, "run_times": {"this_property": ["r²SCAN relaxation in a fixed cell, 6 runs (6 atoms, 1,512 k-points): from 5 s (2 steps) to 11 s (3 steps) on 16 vCPUs, summing to 47 s.", "r²SCAN DFPT Γ-point phonons with their ground state, 3 runs (6 atoms, 1,512 k-points): 78 s to 4.2 min each on 16 vCPUs, summing to 7.3 min.", "Together these used 2.2 vCPU-hours."]}}